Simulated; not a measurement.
{"formula": "Mg2Rh2AgZn5", "space_group": "P4/mbm", "property": "orbital make-up of the electronic states", "method": {"name": "r²SCAN, with Löwdin's projections of the states", "program": "our DFT code", "known_error": "In our tests on 61 crystals, our DFT code and VASP agreed within 0.05 eV on a centre and 1 point on a share nine times in ten, but another choice of orbitals often changes a share by 10 to 60% of itself, and typically moves a centre by 0.1 eV, or by 0.3 for an early metal's d and 0.7 for a metal's p."}, "notes": ["Our DFT code projects the states on free atoms' orbitals, made orthogonal by Löwdin's method, and our own script averages over energy, so counts and shares are approximate.", "A shell's centre is the mean energy of the middle 80% of its filled states, over all its element's atoms, and its marks are the means around their 10% and 90% points. Its count includes its share of the bonds, so a formally empty shell has one too.", "In our tests against measurement (in arXiv:1505.05245 and arXiv:2007.11150), r²SCAN put the d states of Zn and Cd 1.6 to 3.2 eV too high.", "Energies are from the Fermi level, and states are counted down to −12 eV, or −17 for Zn 3d. A shell may have gaps between its marks, so its centre is a mean and needn't be a level. Weight in a distant band can pull a mark far out, and the centre too.", "Densities of states are of both spins, and are converged to about 5%, except beside narrow peaks and in dips. Those at the Fermi level are averaged over about 0.1 eV, so beside a steep edge they take in its tail."], "caution": "Some of these results are doubtful; see the notes after them.", "values": {"filled_shells": {"Rh 4d": {"electrons_per_atom": 9.0, "centre_eV": -2.43, "lower_mark_eV": -4.4, "upper_mark_eV": -1.3}, "Ag 4d": {"electrons_per_atom": 9.9, "centre_eV": -5.25, "lower_mark_eV": -6.4, "upper_mark_eV": -4.4}, "Zn 3d": {"electrons_per_atom": 10.0, "centre_eV": -7.57, "lower_mark_eV": -8.0, "upper_mark_eV": -7.1}}, "states_at_the_fermi_level_per_eV_per_atom": 0.31, "mean_states_per_eV_per_atom_in_ranges_from_the_fermi_level": {"−1.5 to 0 eV": 0.37, "−0.3 to 0 eV": 0.32, "0 to 0.3 eV": 0.31, "0 to 1.5 eV": 0.34}, "shares_at_the_fermi_level_percent": {"Rh 4d": 24, "Zn 3d": 1, "Ag 4d": 1, "the rest": 74}, "states_at_the_fermi_level_per_eV_per_atom_of_its_element": {"Rh 4d": 0.37, "Ag 4d": 0.035, "Zn 3d": 0.007}}, "structure": {"cell": {"a": 8.925, "c": 3.978}, "sites": [["Mg", "4g", 0.1704, 0.6704, 0], ["Rh", "4g", 0.3761, 0.8761, 0], ["Ag", "2a", 0, 0, 0], ["Zn", "2c", 0, 0.5, 0.5], ["Zn", "8j", 0.0742, 0.2029, 0.5]], "relaxed_in": "r²SCAN", "starting_structure": "a calculated one from the Alexandria database"}, "ground_state": {"method": "r²SCAN", "program": "our DFT code", "energy_above_hull_meV_per_atom": 82, "magnetic_order": "none"}, "notes_on_the_results": {"notes": ["Within 1.5 eV of the Fermi level the density of states, per eV and atom and averaged over about 0.1 eV, is highest (0.70) at the lower end of that range. Within 1.5 eV of the Fermi level it is lowest (0.26) at −0.70 eV.", "The rest of the states lies in shells that aren't named, such as most elements' outer s, or in no orbital, as between the atoms. At the Fermi level it is so large that the named shells are a poor description. Most metals' empty p shells aren't projected on, so their neighbours' counts and shares take in part of that weight."]}, "run_times": {"this_property": ["Our DFT code, r²SCAN single point with density of states (20 atoms, 144 k-points, 1,088-point k-mesh for the density of states): 73 s on 16 vCPUs (Intel Xeon)."]}}